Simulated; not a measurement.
{"formula": "LaB3O6", "space_group": "C2/c", "property": "surface energy and band edges", "of": {"face": "(1 0 -1)", "termination": "2 O, with B at 0.22 Å beneath it as cut"}, "method": {"name": "r²SCAN on a slab, with HSE06 for the band edges that are marked so", "program": "dft", "known_error": "In our tests on ten faces, ionisation energies were on average 0.4 eV off in HSE06 and 0.8 in r²SCAN, and up to 1.1 and 1.7 too low (MgO), and seven faces' affinities 0.3 and 0.4 eV off on average, and up to 0.9 and 1.2; the surface energy is untested."}, "notes": ["The band edges are the crystal's own, and leave out the face's states in the gap.", "The cut breaks 12.3 La–O (2.62 to 2.64 Å) bonds per nm², for the two new faces together.", "The slab is bare and stoichiometric. A learned potential (PET-OMat) chose its cut and starting positions, from which r²SCAN relaxed it, with its middle held. A reconstruction may have been missed.", "The remaining notes are on the crystal's structure and ground state.", "The gap in r²SCAN is typically 20 to 30% too narrow, by our tests."], "structure": {"cell": {"a": 9.943, "b": 8.177, "c": 6.515, "beta": 127.09}, "sites": [["La", "4e", 0, 0.1994, 0.25], ["B", "4e", 0, 0.7784, 0.25], ["B", "8f", 0.2264, 0.4304, 0.08], ["O", "8f", 0.1029, 0.3123, 0.9893], ["O", "8f", 0.1062, 0.1142, 0.7163], ["O", "8f", 0.2012, 0.4162, 0.4957]], "relaxed_in": "r²SCAN", "starting_structure": "a measured one from the Crystallography Open Database", "slab": {"atoms": 120, "thickness_A": 19.5, "surface_cell": {"a": 7.95, "b": 8.18, "gamma": 90.0}}}, "values": {"surface_energy_J_per_m2": 0.5, "ionisation_energy_eV": 6.88, "electron_affinity_eV": 1.45, "ionisation_energy_hse06_eV": 7.74, "electron_affinity_hse06_eV": 0.34, "gap_at_face_eV": 4.82, "filled_surface_states_above_valence_top_eV": 0.35, "empty_surface_states_below_conduction_bottom_eV": 0.27, "tensile_surface_stress_averaged_over_directions_N_per_m": 1.7, "outer_atoms_move_out_from_slab_middle_A": {"O": -0.11}}, "ground_state": {"method": "r²SCAN", "program": "dft", "energy_above_hull_meV_per_atom": 7, "magnetic_order": "none"}, "run_times": {"this_property": ["The learned potential PET-OMat, first guess at the structure, which DFT may not use (20 atoms): 12 s on 4 vCPUs (Intel Xeon).", "The learned potential PET-OMat, screening and relaxations of candidate slabs, 3 runs (at most 128 atoms): from 3.1 min (1 face) to 9.8 min (13 faces) on 16 vCPUs, summing to 18 min.", "r²SCAN relaxation in a fixed cell, 6 runs (cell with vacuum): from 22 s (40 atoms, 9 k-points, 8 steps) to 53 s (120 atoms, 6 k-points, 7 steps) on 16 vCPUs (AMD EPYC), summing to 3.2 min.", "r²SCAN single point, 7 runs (cell with vacuum): from 14 s (40 atoms, 16 k-points) to 38 s (120 atoms, 9 k-points) on 16 vCPUs (AMD EPYC), summing to 2.5 min.", "r²SCAN single point, 5 runs: from 16 s (20 atoms, 72 k-points) to 29 s (60 atoms, 4 k-points, cell with vacuum) on 4 vCPUs (AMD EPYC), summing to 1.8 min.", "r²SCAN single point with band energies, 3 runs (cell with vacuum): from 26 s (60 atoms, 16 k-points, bands at 20 k-points) to 68 s (100 atoms, 12 k-points, bands at 20 k-points) on 16 vCPUs (AMD EPYC), summing to 2.6 min.", "r²SCAN single point with band energies, 2 runs (20 atoms, bands at 1 k-point): 11 s (3×3×3 k-mesh) and 14 s (36 k-points) on 4 vCPUs (AMD EPYC).", "HSE06 single point with band energies (20 atoms, 3×3×3 k-mesh, bands at 2 k-points): 9 s on 16 vCPUs (AMD EPYC).", "HSE06 single point, 3 runs (4 k-points, cell with vacuum): from 3.2 min (40 atoms) to 51 min (80 atoms) on 16 vCPUs (AMD EPYC), summing to 61 min.", "Together these used 24 vCPU-hours.", "These runs were for 3 cuts of its faces together."]}}